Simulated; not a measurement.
{"reaction": "Ir(acac)3 + H2O → Ir(OH)(acac)2 + Hacac", "what": "Exchange of acac in tris(acetylacetonato)iridium with H2O, in the gas", "ligands": {"acac": "acetylacetonato", "OH": "hydroxo"}, "about": "Each species is calculated as one uncharged molecule in vacuum, in its lowest form found, whatever its form in a real solid, liquid or vapour. Molecules are chosen to fill series, and some have never been made.", "series": ["Exchange of acac in M(acac)3 with H2O, in the gas", "Exchange of X in IrX3 with H2O, in the gas", "Exchange of acac in Ir(acac)3 with a co-reactant, in the gas"], "method": {"program": "The DFT code, in Gaussian basis sets, with all electrons and scalar relativity (X2C).", "structures": "Shapes, conformers and spins were searched with the learned potential OrbMol-v2. The lowest few of each spin were then relaxed in PBE0-D3(BJ), which also gave the harmonic vibrations. That used x2c-TZVPPall on C and H, and the energies' basis on other atoms.", "energies": "Single points on those structures, each with a search for lower electronic states, in x2c-TZVPPall (quadruple zeta from K on) with added diffuse functions, and with no counterpoise correction. Open shells are unrestricted, and so is a singlet where that lowers it. Each species has the spin that is lowest in ωB97M-V, which is the main method. ωB97M(2) is a double hybrid. Its second-order term can fail badly for a partly filled d shell, above all in the first row.", "thermal_terms": "An ideal gas at 1 bar, of rigid rotors with PBE0-D3(BJ)'s unscaled harmonic vibrations. The entropy of modes under about 100 cm⁻¹ is damped by Grimme's formula. Only one conformer counts, so entropies and free energies of floppy molecules are rough. All the methods share these terms, and the spin–orbit shift.", "charges_and_bond_orders": "Intrinsic charges and spin populations come from the DFT code's own form of intrinsic atomic orbitals, and bond orders are Wiberg–Mayer indices in similar orbitals.", "spin_orbit_coupling": "Its shift is that of self-consistent two-component PBE0, in a triple-zeta basis with spin–orbit core potentials on heavy atoms. A light degenerate radical has its first-order lowering instead, and a free F, Cl or Br atom has its hydride's shift plus that lowering (an atom's from the DFT code's built-in PBE atom)."}, "check_against_measurements": "This reaction counts as unchecked, as the check had too few cases like it. On 30 measured exchange enthalpies (nearly all the mean, per ligand, of replacing all of a centre's halides, methyls or hydrides with HF or water), ωB97M-V is off by a mean of 5 kJ/mol (11%), and passes the marks that were set beforehand.", "check_of_the_search": "Of 139 random reactions that were searched again, with 2.5 times the effort and other random starts, 0 of 263 species and 2 of 32 saddles came out over 4 kJ/mol lower. The largest fall in a barrier was 41 kJ/mol (13%). The reaction enthalpies moved by a mean of 0.1 kJ/mol (0.04%). That leaves out 1 whose repeat hadn't ended.", "products_less_reactants": {"enthalpy_at_298_K_kJ_per_mol": {"ωB97M-V": 174.0, "PBE0-D3(BJ)": 168.7, "r²SCAN-D4": 165.8, "ωB97M(2)": 181.4}, "agreement": "The 4 values agree on its sign. They span 16 kJ/mol, or 9% of ωB97M-V's.", "its_parts_kJ_per_mol": {"ωB97M-V electronic energy": 177.7, "spin–orbit shift": -3.8, "PBE0-D3(BJ) zero-point energy": 4.7, "heating to 298 K": -4.7}, "PBE0-D3(BJ)_entropy_at_298_K_J_per_mol_K": 75, "ωB97M-V_Gibbs_energy_at_1_bar_kJ_per_mol": {"298 K": 152, "500 K": 135, "700 K": 118}, "D3(BJ)_dispersion's_part_of_PBE0's_value_kJ_per_mol": 14.8}, "barrier": {"path": "One step, in the reactant's spin, in which one molecule of the co-reactant binds to the centre, and passes a hydrogen to the leaving ligand's donor atom. No other mechanism was searched, and one may be faster. Any complex of the two reactants isn't calculated here. Where a Lewis acid meets a base such as NH3 or H2O, the barrier from their complex can be higher by 100 kJ/mol or more.", "no_result": "In 32 tries the learned potential OrbMol-v2 found no saddle point that joins these reactants and products. That doesn't show that there is none."}, "species": [{"species": "Ir(acac)3", "name": "tris(acetylacetonato)iridium", "formula": "C15H21IrO6", "spin": "singlet", "spins_tried": ["singlet", "triplet", "quintet"], "starts_relaxed": {"by the learned potential": 46, "by DFT, until clearly higher": 4}, "in_PBE0-D3(BJ)": {"bonds_to_the_centre": [{"ligand": "acac", "count": 3, "binds": "by 2 of its 2 possible donor atoms", "distances_Å": {"Ir–O": [2.001, 2.001]}, "sum_of_those_bonds'_orders": 0.88, "ligand's_intrinsic_charge_e": -0.42}], "angles_degrees": {"O–Ir–O": [88, 90, 95, 176]}, "centre's_charge_e": {"intrinsic": 1.28, "Bader": 1.66}, "dipole_moment_D": 0.01, "highest_filled_level_eV": -5.66, "orbital_gap_eV": 4.68, "zero_point_energy_kJ_per_mol": 898.5, "entropy_at_298_K_J_per_mol_K": 684, "strongest_harmonic_infrared_bands_[cm⁻¹,km/mol]": [[1456, 277], [1474, 164], [1513, 201], [1576, 962], [1634, 1238]], "atoms_Å": "Ir 0.000 0.000 0.000; C 2.205 -0.102 -3.630; C 1.519 0.439 -2.413; O 0.974 -0.447 -1.689; C 1.532 1.816 -2.176; C 0.953 2.492 -1.099; C 1.070 3.984 -1.022; O 0.311 1.972 -0.138; H 2.635 0.685 -4.246; H 2.994 -0.790 -3.320; H 1.491 -0.676 -4.222; H 2.046 2.424 -2.905; H 1.653 4.395 -1.843; H 1.532 4.261 -0.073; H 0.070 4.422 -1.035; C -1.508 0.698 3.911; C -0.542 0.398 2.805; O -1.068 0.367 1.652; C 0.805 0.190 3.112; C 1.841 -0.092 2.218; C 3.229 -0.292 2.745; O 1.743 -0.207 0.960; H -1.035 0.675 4.890; H -1.946 1.684 3.745; H -2.324 -0.026 3.884; H 1.075 0.254 4.156; H 3.558 -1.306 2.510; H 3.289 -0.135 3.820; H 3.910 0.394 2.238; C -1.310 -4.040 0.098; C -1.292 -2.571 -0.197; O -0.280 -1.963 0.264; C -2.340 -2.008 -0.929; C -2.483 -0.670 -1.305; C -3.690 -0.254 -2.089; O -1.682 0.277 -1.048; H -0.448 -4.510 -0.380; H -2.221 -4.520 -0.253; H -1.206 -4.195 1.173; H -3.125 -2.681 -1.240; H -4.251 0.486 -1.515; H -3.371 0.229 -3.014; H -4.339 -1.095 -2.324"}}, {"species": "H2O", "name": "water", "formula": "H2O", "smiles": "O", "spin": "singlet"}, {"species": "Ir(OH)(acac)2", "name": "bis(acetylacetonato)(hydroxo)iridium", "formula": "C10H15IrO5", "spin": "singlet", "spins_tried": ["singlet", "triplet", "quintet"], "starts_relaxed": {"by the learned potential": 46, "by DFT, until clearly higher": 6}, "in_PBE0-D3(BJ)": {"bonds_to_the_centre": [{"ligand": "OH", "count": 1, "distances_Å": {"Ir–O": 1.879}, "bond_order": 0.84, "relaxed_force_constant_N_per_m": 392, "ligand's_intrinsic_charge_e": -0.41}, {"ligand": "acac", "count": 2, "binds": "by 2 of its 2 possible donor atoms", "distances_Å": {"Ir–O": [2.001, 2.005]}, "sum_of_those_bonds'_orders": 0.91, "ligand's_intrinsic_charge_e": -0.4}], "angles_degrees": {"O–Ir–O": [76, 87, 88, 89, 96, 140, 144, 176]}, "centre's_charge_e": {"intrinsic": 1.19, "Bader": 1.51}, "dipole_moment_D": 4.2, "highest_filled_level_eV": -5.7, "orbital_gap_eV": 4.2, "zero_point_energy_kJ_per_mol": 637.0, "entropy_at_298_K_J_per_mol_K": 580, "strongest_harmonic_infrared_bands_[cm⁻¹,km/mol]": [[1451, 263], [1504, 121], [1572, 666], [1626, 536], [1639, 159]], "atoms_Å": "Ir 0.000 0.000 0.000; O -0.398 1.433 -1.148; H -0.104 2.267 -0.764; C -1.196 -1.977 3.559; C -0.550 -0.978 2.649; O -0.752 -1.204 1.416; C 0.177 0.080 3.198; C 0.799 1.134 2.522; C 1.502 2.195 3.310; O 0.830 1.309 1.265; H -2.273 -1.983 3.380; H -0.824 -2.975 3.320; H -1.005 -1.761 4.607; H 0.244 0.100 4.276; H 1.432 2.028 4.382; H 1.076 3.169 3.066; H 2.554 2.219 3.016; C 2.814 -3.149 0.316; C 1.601 -2.385 -0.117; O 1.509 -1.234 0.424; C 0.721 -2.951 -1.033; C -0.428 -2.364 -1.584; C -1.240 -3.140 -2.575; O -0.873 -1.209 -1.334; H 2.852 -4.140 -0.131; H 2.817 -3.239 1.403; H 3.710 -2.593 0.034; H 0.963 -3.945 -1.376; H -1.382 -2.537 -3.473; H -0.776 -4.088 -2.838; H -2.229 -3.329 -2.153"}}, {"species": "Hacac", "name": "acetylacetone (enol)", "formula": "C5H8O2", "smiles": "CC(=O)/C=C(/C)O", "spin": "singlet"}], "run_times": ["search over shapes, conformers and spins, with the learned potential OrbMol-v2, 4 runs (3 to 43 atoms): 13 to 623 s each on 4 vCPUs (AMD EPYC).", "PBE0-D3(BJ) relaxations and vibrations, in the DFT code (43 atoms): 839 s on 32 vCPUs (AMD EPYC).", "single points in four functionals, with PBE0's charges and bond orders, in the DFT code (43 atoms): 376 s on 32 vCPUs (AMD EPYC).", "PBE0-D3(BJ) relaxations and vibrations, in the DFT code, 2 runs (3 to 15 atoms): 7 to 47 s each on 4 vCPUs (AMD EPYC).", "single points in four functionals, with PBE0's charges and bond orders, in the DFT code, 2 runs (3 to 15 atoms): 13 to 66 s each on 4 vCPUs (AMD EPYC).", "PBE0-D3(BJ) relaxations and vibrations, in the DFT code (31 atoms): 1,316 s on 16 vCPUs (AMD EPYC).", "single points in four functionals, with PBE0's charges and bond orders, in the DFT code (31 atoms): 641 s on 16 vCPUs (AMD EPYC).", "PBE0 single points without and with spin–orbit coupling, in the DFT code, 2 runs (31 to 43 atoms): 37 to 48 s each on 16 vCPUs (AMD EPYC).", "PBE0 single points without and with spin–orbit coupling, in the DFT code, 2 runs (3 to 15 atoms): 3 to 7 s each on 4 vCPUs (AMD EPYC).", "search for the saddle point, with the learned potential OrbMol-v2 (46 atoms): 3,168 s on 4 vCPUs (AMD EPYC)."]}